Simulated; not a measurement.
{"formula": "La3Ir4Zn7", "space_group": "C2/m", "property": "electric field gradients and quadrupole couplings", "method": {"name": "r²SCAN", "program": "dft", "known_error": "These runs use's own PAW data, which differ from the ground state's."}, "notes": ["The gradients are for atoms at rest. Vzz is the tensor's principal value of largest size. A coupling is the size of eQVzz/h, for the isotope's tabulated quadrupole moment Q (Stone, IAEA, INDC(NDS)-0833, 2021). A site's number counts its element's sites in the structure's order.", "Spin–orbit coupling is left out, which can move the gradients at and beside Ir. In our tests it moved some heavy elements' by next to nothing, and Bi's in Bi₂Se₃ by over half."], "structure": {"cell": {"a": 15.299, "b": 4.337, "c": 9.735, "beta": 125.46}, "sites": [["La", "2a", 0, 0, 0], ["La", "4i", 0.3049, 0, 0.2953], ["Ir", "4i", 0.0983, 0, 0.8089], ["Ir", "4i", 0.3204, 0, 0.7088], ["Zn", "2c", 0, 0, 0.5], ["Zn", "4i", 0.1414, 0, 0.4066], ["Zn", "4i", 0.3167, 0, 0.9825], ["Zn", "4i", 0.4906, 0, 0.7254]], "relaxed_in": "r²SCAN", "starting_structure": "a calculated one from the Alexandria database"}, "values": {"sites": {"La1": {"Vzz_1e21_V_per_m2": -5.58, "asymmetry": 0.27, "isotope": "139La", "quadrupole_coupling_size_MHz": 27.8, "highest_NQR_line_MHz": 5.91}, "La2": {"Vzz_1e21_V_per_m2": 11.0, "asymmetry": 0.23, "isotope": "139La", "quadrupole_coupling_size_MHz": 54.8, "highest_NQR_line_MHz": 11.7}, "Ir1": {"Vzz_1e21_V_per_m2": 20.2, "asymmetry": 0.06, "Vzz_axis": "at 65° to its shortest bond (to Zn)", "isotope": "191Ir", "quadrupole_coupling_size_MHz": 399, "highest_NQR_line_MHz": 200}, "Ir2": {"Vzz_1e21_V_per_m2": -17.3, "asymmetry": 0.47, "Vzz_axis": "at 70° to its shortest bond (to Zn)", "isotope": "191Ir", "quadrupole_coupling_size_MHz": 341, "highest_NQR_line_MHz": 177}, "Zn1": {"Vzz_1e21_V_per_m2": -12.8, "asymmetry": 0.13, "isotope": "67Zn", "quadrupole_coupling_size_MHz": 37.8, "highest_NQR_line_MHz": 11.3}, "Zn2": {"Vzz_1e21_V_per_m2": 3.46, "asymmetry": 0.01, "isotope": "67Zn", "quadrupole_coupling_size_MHz": 10.2, "highest_NQR_line_MHz": 3.07}, "Zn3": {"Vzz_1e21_V_per_m2": -2.63, "asymmetry": 0.01, "isotope": "67Zn", "quadrupole_coupling_size_MHz": 7.76, "highest_NQR_line_MHz": 2.33}, "Zn4": {"Vzz_1e21_V_per_m2": 8.53, "asymmetry": 0.12, "isotope": "67Zn", "quadrupole_coupling_size_MHz": 25.2, "highest_NQR_line_MHz": 7.53}}}, "ground_state": {"method": "r²SCAN", "program": "dft", "energy_above_hull_meV_per_atom": 50, "magnetic_order": "none"}, "notes_on_the_results": {"notes": ["By Löwdin's projections in the DFT code, Ir1's d orbitals hold 8.44 electrons, and dxy + dx²−y² − (dxz + dyz)/2 − dz² is −0.02, with z along the axis of Vzz; Ir2's d orbitals hold 8.39 electrons, and dxy + dx²−y² − (dxz + dyz)/2 − dz² is −0.03, with z along the axis of Vzz. These counts move charge from anions to cations, so they compare only between sites with like neighbours, and to about 0.03 electron. A positive imbalance makes Vzz more positive, but uneven p orbitals, which aren't counted, often outweigh it.", "The gradient at Ir1 and Ir2 is less sure than the known error says.", "At La1, La2, Zn1, Zn2, Zn3 and Zn4, a coarser mesh of k-points may change the gradient by up to a quarter, or by 0.04 × 10²¹ V/m² where it is small."]}, "run_times": {"this_property": ["r²SCAN single point with electric field gradients (14 atoms, 756 k-points): 34 s on 16 vCPUs (Intel Xeon).", "r²SCAN single point with electric field gradients on a coarser k-mesh as a check (14 atoms, 375 k-points): 2.4 min on 4 vCPUs (Intel Xeon).", "r²SCAN single point (14 atoms, 375 k-points): 21 s on 16 vCPUs (AMD EPYC).", "Together these used 24 vCPU-minutes."]}}